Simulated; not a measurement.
{"formula": "CaGeSiO5", "space_group": "C2/c", "property": "point defect", "of": {"defect": "Sb on Ge's site"}, "method": {"name": "r²SCAN supercell at one k-point, searched from several starting structures in PBEsol, relaxed in VASP, given its energies by single points in our DFT code, corrected for its size, and set against HSE06's band edges", "program": "VASP 6.6.1 for the supercells' structures, with our DFT code for their energies, our DFT code for the band edges and the permittivity, and pydefect 0.10.1 for the correction", "known_error": "Twenty donors' levels were 0.15 eV from measured ones on average, but the seven deeper than 0.1 eV were 0.4 off and the worst 1.4; formation energies were 0.5 eV off for Schottky and Frenkel pairs, nearly all in halides, and a like calculation of neutral oxygen vacancies was 0.8 eV off. All those tests but the oxygen vacancies' had VASP's energies for the supercells, and not our DFT code's. The cells weren't relaxed again in our DFT code, which would usually change the energies only slightly. A capture's relaxation and emission peak are more sensitive to that."}, "notes": ["Charges from +1 to −1 were calculated, in a supercell of 80 atoms whose images lie 9.6 Å apart. There, at one mean-value k-point, away from Γ, VASP relaxed eleven defect structures with PBEsol, and then, with r²SCAN, the best at each charge that the defect held. A relaxation stops, often at its first step in the second functional, once it is predicted to gain under 4 meV more in the first or 8 meV in the second, and that gain is counted. One that runs out of steps may have up to 50 meV left. The size correction (after Kumagai and Oba) uses a static permittivity of 9.5 to 11.9 by axis.", "The remaining notes are on the crystal's structure and ground state.", "The gap in r²SCAN is typically 20 to 30% too narrow, by our tests."], "caution": "Some of these results are doubtful; see the notes after them.", "structure": {"cell": {"a": 6.483, "b": 8.606, "c": 6.767, "beta": 113.52}, "sites": [["Ca", "4e", 0, 0.3326, 0.25], ["Ge", "4a", 0, 0, 0], ["Si", "4e", 0, 0.6843, 0.25], ["O", "4e", 0, 0.0714, 0.25], ["O", "8f", 0.1014, 0.2063, 0.6121], ["O", "8f", 0.1887, 0.433, 0.9148]], "relaxed_in": "r²SCAN", "starting_structure": "a calculated one from the Open Quantum Materials Database"}, "values": {"host_band_gap_eV": 5.72, "stable_charges": [1, -1], "transition_levels": [{"charges": "+1/-1", "above_valence_band_eV": 4.5, "below_conduction_band_eV": 1.22}], "formation_energy_with_fermi_level_at_valence_band_top_eV": {"+1": -2.68, "0": 2.11, "-1": 6.33}, "formation_energy_with_fermi_level_in_mid_gap_eV": 0.18, "growth_for_these_energies": {"favours_the_defect": "most", "chemical_potentials_from_elements_at_0_K_eV": {"Sb": -0.29, "Ge": -1.25}, "in_equilibrium_with": ["solid CaSiO₃ from the Materials Project", "solid Sb₂O₃ from the Materials Project", "solid Ca₂Sb₂O₇ from the Materials Project", "solid Sb₂Si₃O₉ from the Materials Project"]}, "capture_of_a_carrier": {"charge_before": -1, "captures": "hole", "zero_phonon_line_eV": 4.22, "relaxation_energy_eV": 1.56, "mean_phonon_energy_meV": 64, "huang_rhys_factor": null, "classical_barrier_to_nonradiative_capture_eV": null, "emission_peak_if_radiative_eV": 2.65, "emission_width_at_300_K_eV": 0.81}}, "ground_state": {"method": "r²SCAN", "program": "our DFT code", "energy_above_hull_meV_per_atom": 0, "magnetic_order": "none"}, "notes_on_the_results": {"notes": ["Aligned by the mean electrostatic potential, HSE06's valence-band top lies 0.87 eV below r²SCAN's, and its conduction-band bottom 0.32 eV above r²SCAN's, whose gap is 4.53 eV with the supercell's settings. Unless it is said below, a deep level stays put while those edges move, so its depth changes by that edge's shift.", "The formation energies and levels are from single points in our DFT code with r²SCAN, at the same k-point, on the structures that VASP relaxed: the perfect cell's and the defect's at charges of +1, 0 and −1. The elements' energies are our DFT code's too, as the chemical potentials are. The structures, the spins, the orbitals that decide which states count and the relaxation that follows a capture are VASP's. So are r²SCAN's own gap and band edges above, and the energy by which the perfect crystal traps a carrier, which therefore compares only roughly with the energies here.", "The level (+1/−1) takes more than one electron at once (negative U), and there the charge 0 lies 0.29 eV higher.", "At a charge of +1, it has 6 O at 1.89 to 2.00 Å, where Ge had 6 O at 1.80 to 1.95 Å. At a charge of −1, it has 6 O at 2.02 to 2.44 Å, where Ge had 6 O at 1.80 to 1.95 Å.", "At a charge of −1 the defect can capture a hole from the valence-band top, which frees 4.22 eV. The atoms then move, by 4.8 amu^½ Å in mass-weighted distance, and give 1.56 eV to phonons, so the emission peaks at 2.65 eV. Of that relaxation, 0.42 eV is the correction for the cell's size, mostly for the ions' polarisation beyond it. The motion and its forces are only those within the cell. By the forces that set off that motion, the phonons' mean energy is 64 meV. That makes the band 0.75 eV wide at half its height in the cold, and 0.81 eV at 300 K. The classical barrier to capture and the Huang–Rhys factor are too sensitive to the small forces that were left on the initial structure to be given. Any error in HSE06's gap passes into these energies. This capture is at the level (0/−1), 4.22 eV above the valence-band top and 1.51 eV below the conduction-band bottom. That isn't among the levels above, since the state at a charge of 0 misses being stable by 0.29 eV where it comes nearest. In that state, with one unpaired electron and 34% of the atoms' spin on one Sb, it has 6 O at 1.97 to 2.13 Å, where Ge had 6 O at 1.80 to 1.95 Å. Stiff modes rule the phonons' mean energy, so a Huang–Rhys factor made from it would be a lower bound. The hole is taken from its band's edge, though by this method it first traps itself in this crystal, by 0.95 eV, which would lower the zero-phonon line by as much. In our tests in GaN, this method's emission peaks were 0.15 to 0.9 eV too low.", "O₂ is taken as no richer than at 1000 K and 1 bar, and all else is at 0 K. With the Fermi level less than 2.68 eV above the valence-band top its energy is below zero, so it would form until it had pushed the Fermi level back.", "Only the nearest neighbours are listed, so longer bonds may be left out. HSE06 often makes so wide a gap too narrow, by a few tenths of an eV or, in the widest, by over 2 eV, so levels may lie further from one edge or both than is given, and one just inside the true gap may be missed. The edges' error also passes into the formation energies of charged states, and of those with a shallow or localised carrier."]}, "run_times": {"this_property": ["Our DFT code, r²SCAN single point (16 atoms, 63 k-points): 8 s on 4 vCPUs (AMD EPYC).", "Our DFT code, HSE06 single point with band energies (16 atoms, 30 k-points, bands at 1 k-point): 46 s on 16 vCPUs (AMD EPYC).", "Our DFT code, r²SCAN single point with band energies (16 atoms, 135 k-points, bands at 4 k-points): 15 s on 4 vCPUs (AMD EPYC).", "Our DFT code, r²SCAN DFPT Γ-point phonons, permittivity and Born charges with their ground state (16 atoms, 63 k-points, further k-points of its own for the field's response): 18 s on 16 vCPUs (AMD EPYC).", "pydefect, finite-size charge corrections, 11 runs: 2 to 3 s each on 4 vCPUs (AMD EPYC), summing to 24 s.", "Our DFT code, r²SCAN single point, 4 runs (80 atoms, 1 k-point): from 12 s to 60 s (spin-polarised) on 4 vCPUs (Intel Xeon), summing to 2.2 min.", "Its runs, timed or not, include those on the perfect crystal, and any on an element, but not those behind its hull of competing phases."]}}